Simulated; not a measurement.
{"formula": "Sr2GeO4", "space_group": "Fddd", "property": "point defect", "of": {"defect": "interstitial H"}, "method": {"name": "r²SCAN supercell at one k-point, searched from several starting structures in PBEsol, corrected for its size, and set against HSE06's band edges", "program": "VASP 6.6.1, with our DFT code for the band edges and the permittivity, and pydefect 0.10.1 for the correction", "known_error": "Hydrogen's levels were 0.07 eV from measured ones on average in eight semiconductors, though in wide gaps it came out deep where a shallow state is also seen; formation energies were 0.5 eV off for Schottky and Frenkel pairs, nearly all in halides, and a like calculation of neutral oxygen vacancies was 0.8 eV off."}, "notes": ["Charges from +1 to −1 were calculated, in a supercell of 56 atoms whose images lie 10.5 Å apart. There, at one mean-value k-point, away from Γ, VASP relaxed ten defect structures with PBEsol, and then, with r²SCAN, the best at each charge that the defect held. A relaxation stops, often at its first step in the second functional, once it is predicted to gain under 4 meV more in the first or 8 meV in the second, and that gain is counted. One that runs out of steps may have up to 50 meV left. The size correction (after Kumagai and Oba) uses a static permittivity of 7.5 to 9.4 by axis.", "Only its likeliest places were calculated, so a lower one may have been missed. Only the nearest neighbours are listed, so longer bonds may be left out. HSE06 often makes so wide a gap too narrow, by a few tenths of an eV or, in the widest, by over 2 eV, so levels may lie further from one edge or both than is given, and one just inside the true gap may be missed. The edges' error also passes into the formation energies of charged states, and of those with a shallow or localised carrier.", "The remaining notes are on the crystal's structure and ground state.", "The gap in r²SCAN is typically 20 to 30% too narrow, by our tests."], "caution": "Some of these results are doubtful; see the notes after them.", "structure": {"origin_choice": 2, "cell": {"a": 6.574, "b": 10.463, "c": 13.05}, "sites": [["Sr", "16f", 0.125, 0.439, 0.125], ["Ge", "8a", 0.125, 0.125, 0.125], ["O", "32h", 0.0327, 0.2689, 0.4441]], "relaxed_in": "r²SCAN", "starting_structure": "a calculated one from the Alexandria database"}, "values": {"host_band_gap_eV": 5.23, "stable_charges": [1, -1], "further_charges_may_be_stable": true, "transition_levels": [{"charges": "+1/-1", "above_valence_band_eV": 3.98, "below_conduction_band_eV": 1.25}], "formation_energy_with_fermi_level_at_valence_band_top_eV": {"+1": -1.95, "-1": 6.02}, "formation_energy_with_fermi_level_in_mid_gap_eV": 0.67, "growth_for_these_energies": {"favours_the_defect": "most", "chemical_potentials_from_elements_at_0_K_eV": {"H": -0.71}, "in_equilibrium_with": ["H₂ gas at 1000 K and 1 bar"]}}, "ground_state": {"method": "r²SCAN", "program": "our DFT code", "energy_above_hull_meV_per_atom": 22, "magnetic_order": "none"}, "notes_on_the_results": {"notes": ["Aligned by the mean electrostatic potential, HSE06's valence-band top lies 0.80 eV below r²SCAN's, and its conduction-band bottom 0.27 eV above r²SCAN's, whose gap is 4.17 eV with the supercell's settings. Unless it is said below, a deep level stays put while those edges move, so its depth changes by that edge's shift.", "The level (+1/−1) takes more than one electron at once, but there the charge 0 lies 0.06 eV higher with its electron self-trapped (and its self-interaction taken out), so near that a negative U isn't shown.", "At a charge of +1, it has 1 O at 1.06 Å. At a charge of −1, it has 1 Ge at 1.79 Å and 2 Sr at 2.37 to 2.51 Å.", "The following capture's numbers are only for information, and aren't settled, since one of its two states is never stable. At a charge of 0 the defect can capture a hole from the valence-band top, which frees 4.04 eV. The atoms then move, by 5.5 amu^½ Å in mass-weighted distance, and give 2.42 eV to phonons, so the emission peaks at 1.62 eV. Of that relaxation, 0.38 eV is the correction for the cell's size, mostly for the ions' polarisation beyond it. The motion and its forces are only those within the cell. By the forces that set off that motion, the phonons' mean energy is 47 meV, and so the Huang–Rhys factor is 51. That makes the band 0.80 eV wide at half its height in the cold, and 0.94 eV at 300 K. The two states' parabolas cross 0.27 eV up, which is the classical barrier to capture without light. Any error in HSE06's gap passes into these energies. This capture is at the level (+1/0), 4.04 eV above the valence-band top and 1.19 eV below the conduction-band bottom. That isn't among the levels above, since the state at a charge of 0 misses being stable by 0.06 eV where it comes nearest. In that state the electron traps itself. 36% of its orbital is on one Ge, with 55% in all on four O nearby. The Ge's 4 bonds to O, of 1.76 to 1.85 Å, lengthen by between 0.05 and 0.54 Å. The Ge moves 0.22 Å relative to those neighbours.", "With the Fermi level at the valence-band top, the formation energy is 2.09 eV at a charge of 0. By these runs that charge is never stable.", "H₂ is taken as no richer than at 1000 K and 1 bar, and all else is at 0 K. Steam and hydrogen's other gaseous compounds are counted only as solids at 0 K, so in a crystal that hydrogen reduces easily the true formation energy is higher. With the Fermi level less than 1.95 eV above the valence-band top its energy is below zero, so it would form until it had pushed the Fermi level back.", "The remaining notes are on the crystal's structure and ground state.", "The crystal lies 22 meV per atom above another structure of this formula, one from the Materials Project in space group Pna2_1."]}, "run_times": {"this_property": ["Our DFT code, r²SCAN single point (14 atoms, 45 k-points): 10 s on 4 vCPUs (AMD EPYC).", "Our DFT code, HSE06 single point with band energies (14 atoms, 3×3×3 k-mesh, bands at 2 k-points): 27 s on 16 vCPUs (AMD EPYC).", "Our DFT code, r²SCAN single point with band energies (14 atoms, 5×5×5 k-mesh, bands at 4 k-points): 11 s on 4 vCPUs (AMD EPYC).", "Our DFT code, r²SCAN DFPT Γ-point phonons, permittivity and Born charges with their ground state (14 atoms, 45 k-points, further k-points of its own for the field's response): 28 s on 16 vCPUs (AMD EPYC).", "pydefect, finite-size charge corrections, 13 runs: 2 to 3 s each on 4 vCPUs (AMD EPYC), summing to 33 s.", "Its runs, timed or not, include those on the perfect crystal, and any on an element, but not those behind its hull of competing phases."]}}